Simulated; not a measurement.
{"formula": "ZnSiO3", "space_group": "Ibam", "property": "surface energy and band edges", "of": {"face": "(1 0 0)", "termination": "O, with Si at 0.40 Å and 2 O at 2.02 Å beneath it as cut"}, "method": {"name": "r²SCAN on a slab, with HSE06 for the band edges that are marked so", "program": "dft", "known_error": "In our tests on ten faces, ionisation energies were on average 0.4 eV off in HSE06 and 0.8 in r²SCAN, and up to 1.1 and 1.7 too low (MgO), and seven faces' affinities 0.3 and 0.4 eV off on average, and up to 0.9 and 1.2; the surface energy is untested."}, "notes": ["The band edges are the crystal's own, and leave out the face's states in the gap.", "The cut isn't flat, but goes round some atoms.", "The cut breaks 7.6 Si–O (1.62 Å) bonds per nm², for the two new faces together.", "The slab is bare and stoichiometric. A learned potential (PET-OMat) chose its cut and starting positions, from which r²SCAN relaxed it, with its middle held. A reconstruction may have been missed.", "The remaining notes are on the crystal's structure and ground state.", "The gap in r²SCAN is typically 20 to 30% too narrow, by our tests."], "caution": "Some of these results are doubtful; see the notes after them.", "structure": {"cell": {"a": 9.385, "b": 9.625, "c": 5.469}, "sites": [["Zn", "8g", 0, 0.1886, 0.25], ["Si", "8j", 0.2084, 0.4179, 0], ["O", "8f", 0.3347, 0, 0.25], ["O", "8j", 0.12, 0.8963, 0], ["O", "8j", 0.1189, 0.274, 0]], "relaxed_in": "r²SCAN", "starting_structure": "a calculated one from the Alexandria database", "slab": {"atoms": 100, "thickness_A": 23.5, "surface_cell": {"a": 5.47, "b": 9.62, "gamma": 90.0}}}, "values": {"surface_energy_J_per_m2": 0.62, "ionisation_energy_eV": 8.39, "electron_affinity_eV": 4.06, "ionisation_energy_hse06_eV": 9.39, "electron_affinity_hse06_eV": 3.68, "gap_at_face_eV": 3.84, "filled_surface_states_above_valence_top_eV": 0.5, "tensile_surface_stress_averaged_over_directions_N_per_m": -1.5, "outer_atoms_move_out_from_slab_middle_A": {"O": -0.05}}, "ground_state": {"method": "r²SCAN", "program": "dft", "energy_above_hull_meV_per_atom": 39, "magnetic_order": "none"}, "notes_on_the_results": {"notes": ["Relaxing forms new Si–O bonds of 1.64 Å in place of severed ones.", "It moves Si atoms by up to 1.2 Å, so the values are of a face that has rearranged, and may no longer end as it was cut.", "The surface stress isn't converged with thickness: a thinner slab gives -0.9 N/m.", "Another cut of this face gives 0.88 J/m².", "The remaining notes are on the crystal's structure and ground state.", "The crystal's relaxation moved far from the starting structure.", "Another structure of this formula, a measured one (COD 2106565) in space group C2/c, lies 11 meV per atom below the crystal."]}, "run_times": {"this_property": ["The learned potential PET-OMat, first guess at the structure, which DFT may not use (20 atoms): 10 s on 4 vCPUs (Intel Xeon).", "The learned potential PET-OMat, screening and relaxations of candidate slabs, 3 runs (at most 128 atoms): from 4.8 min (1 face) to 18 min (12 faces) on 16 vCPUs (AMD EPYC), summing to 29 min.", "r²SCAN relaxation in a fixed cell, 9 runs (cell with vacuum): from 20 s (60 atoms, 6 k-points, 9 steps) to 3.7 min (200 atoms, 4 k-points, 12 steps) on 16 vCPUs, summing to 11 min.", "r²SCAN single point, 9 runs (cell with vacuum): from 11 s (60 atoms, 9 k-points) to 1.8 min (200 atoms, 6 k-points) on 16 vCPUs (AMD EPYC), summing to 5.0 min.", "r²SCAN single point, 6 runs: from 10 s (20 atoms, 54 k-points) to 29 s (60 atoms, 6 k-points, cell with vacuum) on 4 vCPUs (AMD EPYC), summing to 1.8 min.", "r²SCAN single point with band energies, 4 runs (cell with vacuum): from 48 s (100 atoms, 12 k-points, bands at 18 k-points) to 3.0 min (200 atoms, 6 k-points, bands at 12 k-points) on 16 vCPUs, summing to 7.7 min.", "r²SCAN single point with band energies, 2 runs (20 atoms, bands at 1 k-point): 7 s (24 k-points) and 7 s (45 k-points) on 4 vCPUs (AMD EPYC).", "HSE06 single point with band energies (20 atoms, 24 k-points, bands at 2 k-points): 14 s on 16 vCPUs (AMD EPYC).", "HSE06 single point, 2 runs (60 atoms, 6 k-points, cell with vacuum): 48 to 75 s each on 16 vCPUs (AMD EPYC).", "Together these used 15 vCPU-hours.", "These runs were for 5 cuts of its faces together."]}}